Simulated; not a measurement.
{"conductor": "Ni2Si (δ phase)", "space_group": "Pnma (62)", "shape": "a free-standing (001) film with both faces ending in Ni that, as cut, lies 0.64 Å above the next layer, of Si", "atoms_in_the_bare_cut's_repeat": "Ni4Si2", "nominal_thickness_nm_at_r²SCAN's_lattice": 0.35, "series": ["The (001) films of Ni2Si (δ phase) with both faces ending in Ni that, as cut, lies 0.64 Å above the next layer, of Si"], "about": "The ballistic conductance counts the channels that are open along the current, with the atoms at rest. It's the most that this perfect periodic structure could pass, with ideal contacts, and isn't a resistivity: a real line conducts far less once it's longer than a mean free path, and roughness can scatter its surface's states most.", "method": "Plane-wave PAW DFT in VASP, in r²SCAN, PBEsol and RPBE, at 450 eV, with the datasets Si and Ni, about 15 Å of vacuum and no dipole correction. The structure is r²SCAN's, and in PBEsol and RPBE it's scaled evenly to that method's own bulk volume, without being relaxed again. The self-consistent run, which gives the work function, has a Gaussian smearing of 0.06 eV, and k-points that span 60 Å or more. In its fixed potential we took the bands and their slopes at 376 k-points in r²SCAN, on a mesh that is 2 times as fine near the Fermi level. Our own script then continued each level linearly across its cell of that mesh, found the chemical potential at 300 K, and averaged the number of open channels over the electrons' energies. The bulk's values are calculated likewise, along the same direction. The nominal thickness is that of a layer that holds the conductor's atoms at the bulk's mean volume for an atom. The excess energy is at 0 K, over as much of the bulk crystal as its atoms make. 1 fΩ m² is 10⁻¹⁵ Ω m², and one quantum is 77.5 µS.", "structure_found_by": "It's a flat cut through the crystal. It keeps r²SCAN's bulk lattice along its plane, in the shortest repeat. PBEsol relaxed all its atoms, both as cut and from a shaken start with no symmetry. The shaken one ended no lower, to within 4 meV, so r²SCAN then relaxed the other. Longer repeats and other packings weren't searched, so it needn't be the lowest form, and a real film might reconstruct or break up. r²SCAN's relaxation has 0.1 eV of smearing, and k-points that span 40 Å or more. With those it also tried a start with parallel moments and one with mixed signs. No moment of 0.1 μB stayed that lowers the cell by 3 meV, so the final runs start with no spin.", "tests": "Our sums gave free electrons' exact conductance within 1% in one, two and three dimensions, but they can miscount at a node or a small gap, usually upwards, unless the mesh there is very fine. Several metals' bulk conductances are within about 1% of those that a second code, our DFT code, gave by another method, and CoSi's and CuAl2's within 3%. A finer mesh moved most tested bulks' by at most about 1%. In seven films, of Cu, Ru, Mo, NiAl, MoP, CoSi and NbAs, a cutoff of 600 eV, 5 Å more vacuum, denser k-points or a finer mesh for the bands moved r²SCAN's conductance by at most 1.1%, its excess energy by 0.4% and its work function by 0.03 eV (0.7%). ", "lab_check": "The conductance hasn't been checked against measurements. The work functions missed our check, on 24 clean faces of ten elements, in films of 1.5 nm or more, against Derry, Kern and Worth's recommended values (as arXiv:1902.07811 quotes them). On average r²SCAN's were 0.28 eV (5.9%) off, PBEsol's 0.20 eV (4.2%) and RPBE's 0.41 eV (8.7%), mostly too low, where our mark was 5%. Their changes between faces were 38 to 43% off, against a mark of 35%, though about 89% had the right sign.", "results": {"r²SCAN": {"ballistic_conductance_along": {"[010]": {"in_quanta_of_2e2_over_h_per_nm_of_width": 5.53, "per_area_of_the_cross_section_per_fOhm_m2": 1.22, "the_bulk's_per_fOhm_m2": 0.651, "over_the_bulk's": 1.88, "quanta_with_the_chemical_potential_shifted_by_eV": {"-0.2": 4.36, "-0.1": 5.34, "+0.1": 5.37, "+0.2": 5.35}, "conductivity_over_the_bulk's_if_all_states_had_one_lifetime": 2.4}, "[100]": {"in_quanta_of_2e2_over_h_per_nm_of_width": 3.15, "per_area_of_the_cross_section_per_fOhm_m2": 0.697, "the_bulk's_per_fOhm_m2": 0.68, "over_the_bulk's": 1.02, "quanta_with_the_chemical_potential_shifted_by_eV": {"-0.2": 3.33, "-0.1": 3.58, "+0.1": 2.55, "+0.2": 2.23}, "conductivity_over_the_bulk's_if_all_states_had_one_lifetime": 0.778}}, "density_of_states_at_the_chemical_potential_per_eV_and_atom_of_the_conductor": 0.517, "the_bulk's_density_of_states": 0.499, "work_function_eV": 4.51, "excess_energy_eV_per_atom": 0.839, "excess_energy_per_nominal_surface_J_m2": 2.21}, "PBEsol": {"lengths_scaled_by": 0.9987, "ballistic_conductance_along": {"[010]": {"in_quanta_of_2e2_over_h_per_nm_of_width": 5.56, "per_area_of_the_cross_section_per_fOhm_m2": 1.23, "the_bulk's_per_fOhm_m2": 0.66, "over_the_bulk's": 1.86, "quanta_with_the_chemical_potential_shifted_by_eV": {"-0.2": 4.24, "-0.1": 5.48, "+0.1": 5.39, "+0.2": 5.37}, "conductivity_over_the_bulk's_if_all_states_had_one_lifetime": 2.38}, "[100]": {"in_quanta_of_2e2_over_h_per_nm_of_width": 3.09, "per_area_of_the_cross_section_per_fOhm_m2": 0.683, "the_bulk's_per_fOhm_m2": 0.686, "over_the_bulk's": 0.997, "quanta_with_the_chemical_potential_shifted_by_eV": {"-0.2": 3.42, "-0.1": 3.59, "+0.1": 2.52, "+0.2": 2.42}, "conductivity_over_the_bulk's_if_all_states_had_one_lifetime": 0.78}}, "density_of_states_at_the_chemical_potential_per_eV_and_atom_of_the_conductor": 0.532, "the_bulk's_density_of_states": 0.523, "work_function_eV": 4.57, "excess_energy_eV_per_atom": 0.892, "excess_energy_per_nominal_surface_J_m2": 2.36}, "RPBE": {"lengths_scaled_by": 1.0194, "ballistic_conductance_along": {"[010]": {"in_quanta_of_2e2_over_h_per_nm_of_width": 5.48, "per_area_of_the_cross_section_per_fOhm_m2": 1.19, "the_bulk's_per_fOhm_m2": 0.645, "over_the_bulk's": 1.84, "quanta_with_the_chemical_potential_shifted_by_eV": {"-0.2": 4.23, "-0.1": 5.39, "+0.1": 5.26, "+0.2": 5.14}, "conductivity_over_the_bulk's_if_all_states_had_one_lifetime": 2.33}, "[100]": {"in_quanta_of_2e2_over_h_per_nm_of_width": 3.07, "per_area_of_the_cross_section_per_fOhm_m2": 0.665, "the_bulk's_per_fOhm_m2": 0.659, "over_the_bulk's": 1.01, "quanta_with_the_chemical_potential_shifted_by_eV": {"-0.2": 3.38, "-0.1": 3.56, "+0.1": 2.48, "+0.2": 2.28}, "conductivity_over_the_bulk's_if_all_states_had_one_lifetime": 0.788}}, "density_of_states_at_the_chemical_potential_per_eV_and_atom_of_the_conductor": 0.573, "the_bulk's_density_of_states": 0.561, "work_function_eV": 4.36, "excess_energy_eV_per_atom": 0.691, "excess_energy_per_nominal_surface_J_m2": 1.75}}, "agreement_on_the_conductance_per_area": {"[010]": {"range_across_methods_as_percent_of_their_mean": 4, "it_is": "above the bulk's in every method"}, "[100]": {"range_across_methods_as_percent_of_their_mean": 5, "it_is": "within 3% of the bulk's in at least one method"}}, "inside_the_film": {"about": "In r²SCAN. The shares of the conductance along [010] weigh each state by its projections on the atoms' spheres, which favour d orbitals.", "layers": 6, "spacings_of_the_top_layers_in_the_bulk_and_here_A": [[0.642, 0.328], [0.381, 0.651], [0.841, 0.503]], "percent_of_the_conductance_by_layer_from_the_top": [["Ni", 22.4], ["Si", 4.7], ["Ni", 22.8], ["Ni", 22.8], ["Si", 4.7], ["Ni", 22.4]]}, "structure_in_r²SCAN": {"repeat_A": [[3.6987, 0.0, 0.0], [0.0, 4.9354, 0.0]], "currents'_directions": {"[010]": [1.0, 0.0, 0.0], "[100]": [0.0, -1.0, 0.0]}, "atoms_A": [["Ni", 4.623, 0.284, 7.72], ["Si", 2.774, 3.925, 8.048], ["Ni", 2.774, 1.707, 8.698], ["Ni", 4.623, 3.229, 9.202], ["Si", 4.623, 1.01, 9.852], ["Ni", 2.774, -0.284, 10.18]]}, "run_times": ["r²SCAN relaxation of a bulk crystal, in VASP, 2 runs (12 atoms): 238 to 908 s each on 16 vCPUs (AMD EPYC, Intel Xeon).", "r²SCAN bands of a bulk crystal, in VASP (12 atoms): 1,450 s on 32 vCPUs (AMD EPYC).", "PBEsol relaxation of a bulk crystal, in VASP, 2 runs (12 atoms): 142 to 375 s each on 16 vCPUs (AMD EPYC, Intel Xeon).", "PBEsol bands of a bulk crystal, in VASP (12 atoms): 444 s on 32 vCPUs (AMD EPYC).", "RPBE relaxation of a bulk crystal, in VASP, which ended unfinished (12 atoms): 739 s on 16 vCPUs (Intel Xeon).", "RPBE relaxation of a bulk crystal, in VASP (12 atoms): 558 s on 16 vCPUs (AMD EPYC).", "RPBE bands of a bulk crystal, in VASP (12 atoms): 867 s on 32 vCPUs (AMD EPYC).", "PBEsol relaxation of a film, in VASP, 2 runs (6 atoms): 161 to 464 s each on 16 vCPUs (AMD EPYC).", "r²SCAN relaxation of a film, in VASP (6 atoms): 188 s on 16 vCPUs (AMD EPYC).", "r²SCAN single point of a film, in VASP, 2 runs (6 atoms): 210 to 551 s each on 16 vCPUs (AMD EPYC).", "r²SCAN bands of a film, in VASP (6 atoms): 1,119 s on 16 vCPUs (AMD EPYC).", "r²SCAN single point of a bulk crystal, in VASP (12 atoms): 1,030 s on 16 vCPUs (AMD EPYC).", "PBEsol bands of a film, in VASP (6 atoms): 504 s on 16 vCPUs (AMD EPYC).", "PBEsol single point of a bulk crystal, in VASP (12 atoms): 238 s on 16 vCPUs (AMD EPYC).", "RPBE bands of a film, in VASP (6 atoms): 424 s on 16 vCPUs (AMD EPYC).", "RPBE single point of a bulk crystal, in VASP (12 atoms): 512 s on 16 vCPUs (AMD EPYC)."]}